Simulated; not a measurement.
{"molecule": "InH2Cl", "what": "The cross section and rate for the ionisation of chlorodihydridoindium by electrons, with its polarisability, in the gas", "formula": "H2ClIn", "about": "Each species is calculated as one molecule in vacuum, in its lowest form found. Molecules are chosen to fill series, and some have never been made.", "series": ["The ions of MH2Cl, in the gas", "The ions of InClX2, in the gas", "The ions of InH2X, in the gas", "The ions of InHₙCl, in the gas", "The ions of InH₃₋ₙClₙ, in the gas"], "method": {"structure": "The lowest form found of the neutral, a singlet, from starts that the learned potential OrbMol-v2 proposed. It was relaxed in ωB97X-D3(BJ), in PySCF.", "cross_section": "The binary-encounter-Bethe (BEB) model of Kim and Rudd (Phys. Rev. A 50, 3954), a formula with no fitted constant, on the binding and kinetic energies of Hartree–Fock orbitals from PySCF 2.15.1. Those are in def2-TZVP. The level with the largest share (94%) of the orbital that ωB97X-D3(BJ)'s ion lacks is moved to ωB97M-V's vertical ionisation energy, as is any that lies above that, and the others keep Hartree–Fock's energies, which are often too deep. The rates depend strongly on those levels, so they're rougher than the peak. It's the total over all the ions that a collision gives, but leaves out excitation followed by autoionisation. Orbitals of like energies are listed together. Atoms beyond Ne have that basis uncontracted, and SBKJC core potentials, after Huo and Kim (Chem. Phys. Lett. 319, 576). Ionisation from those cores is left out.", "on_G₀W₀'s_levels": "The same sum, on ωB97X-D3(BJ)'s orbitals in that basis, with their binding energies from PySCF's G₀W₀ (density-fitted, by analytic continuation), and with no level moved. Each estimates a band of the photoelectron spectrum, without spin–orbit coupling, though beyond about 20 eV a real band often breaks up into satellites. Levels that DFT puts deeper than 40 eV only keep DFT's energies, and are marked so. A level's make-up is Löwdin's, in the free atoms' orbitals.", "dipole_and_polarisability": "ωB97M-V without its VV10 term, in PySCF, with all electrons in x2c-TZVPPall and diffuse functions. The polarisability is the electronic part alone, from the dipole in small static fields."}, "checks_against_measurements": ["On 13 measured peak cross sections of main-group molecules (etchants, CO2 and halides of Si, Ga, Ge and Sn), BEB on Hartree–Fock's levels is off by a mean of 1.54 Å² (20.6%), and it misses the limits that were set beforehand (20% in values, 50% in their differences, and 85% of those with the right sign). Its mean signed error is -9.8%, and its largest is 3.71 Å². Its differences between related molecules are 38% off, and 10 of the 11 that are clearly not zero have the right sign. On those 13, BEB on G₀W₀'s levels is off by 22.7%, and misses the limits too. On 7 more (alcohols, oxides of nitrogen and C2H2), which are too few to judge, the two are off by 12.5% and 20.6%, or 16.1% and 19.5% with a rough value for SiMe4.", "The rates, and the cross sections away from the peak, aren't checked.", "On 240 measured photoelectron bands up to 20 eV, of 50 small closed-shell molecules with no metal (matched in order), G₀W₀ is off by a mean of 0.24 eV (1.6%) and at most 1.0 eV, which passes the limit of 3% that was set beforehand. On 58 measured first bands of closed shells, many with heavy atoms, G₀W₀ is off by a mean of 0.15 eV (1.3%) and at most 0.5 eV, which passes the limit of 3% that was set beforehand. Radicals' aren't checked.", "On 16 measured polarisabilities (of hydrides, halides, three metallocenes and OsO4), ωB97M-V is off by a mean of 0.31 Å³ (3.6%), which passes the limit of 6% that was set beforehand, as do its trends. It had no case like this one, so this counts as unchecked."], "vertical_ionisation_energy_eV": {"ωB97M-V": 10.73, "PBE0-D3(BJ)": 10.45, "r²SCAN-D4": 10.31, "B2GP-PLYP-D3(BJ)": 10.72, "CCSD(T)": 10.77}, "Hartree–Fock_orbitals_[binding_eV,kinetic_eV,electrons]": [[11.3, 22.9, 2, "moved to the ionisation energy"], [12.0, 22.5, 2], [12.2, 24.6, 2], [12.6, 18.4, 2], [15.6, 18.0, 2], [27.6, 59.2, 2], [28.8, 121.4, 8], [29.7, 78.4, 2], [98.3, 89.6, 6], [145.5, 59.7, 2]], "BEB_cross_section_Å²": {"12 eV": 0.173, "15 eV": 1.37, "20 eV": 3.38, "30 eV": 5.74, "50 eV": 7.67, "70 eV": 8.01, "100 eV": 7.73, "200 eV": 6.18, "500 eV": 3.72, "1000 eV": 2.29}, "its_peak": {"eV": 70, "Å²": 8.01}, "BEB_rate_coefficient_for_Maxwellian_electrons_m³_per_s": {"kT = 2 eV": {"value": 1.8e-16, "with_the_methods'_highest_and_lowest_ionisation_energies": [1.8e-16, 2.1e-16]}, "kT = 3 eV": {"value": 1.7e-15, "with_the_methods'_highest_and_lowest_ionisation_energies": [1.7e-15, 1.8e-15]}, "kT = 5 eV": {"value": 1.1e-14, "with_the_methods'_highest_and_lowest_ionisation_energies": [1.1e-14, 1.2e-14]}, "kT = 10 eV": {"value": 5.9e-14, "with_the_methods'_highest_and_lowest_ionisation_energies": [5.9e-14, 6.1e-14]}}, "on_G₀W₀'s_levels": {"G₀W₀_levels_[binding_eV,kinetic_eV,electrons,make-up]": [[10.8, 24.2, 2, "65% Cl 3p, 28% H 1s"], [11.4, 22.8, 2, "95% Cl 3p"], [11.7, 25.5, 2, "67% Cl 3p"], [12.1, 18.3, 2, "40% H 1s, 32% Cl 3p"], [15.1, 18.9, 2, "46% In 5s, 30% H 1s"], [23.8, 71.8, 2, "49% In 4d, 44% Cl 3s"], [25.5, 119.9, 8, "99% In 4d"], [25.6, 64.0, 2, "50% In 4d, 44% Cl 3s"], [86.0, 89.9, 6, "100% In 4p", "DFT's"], [129.1, 60.5, 2, "99% In 4s", "DFT's"]], "BEB_cross_section_Å²": {"12 eV": 0.243, "15 eV": 1.6, "20 eV": 3.72, "30 eV": 6.29, "50 eV": 8.34, "70 eV": 8.69, "100 eV": 8.38, "200 eV": 6.7, "500 eV": 4.03, "1000 eV": 2.48}, "its_peak": {"eV": 70, "Å²": 8.69}, "BEB_rate_coefficient_for_Maxwellian_electrons_m³_per_s": {"kT = 2 eV": 2.2e-16, "kT = 3 eV": 1.9e-15, "kT = 5 eV": 1.3e-14, "kT = 10 eV": 6.4e-14}, "agreement": "Its first level, at 10.83 eV, is 1% above ωB97M-V's vertical ionisation energy. Its peak is 8% above that on Hartree–Fock's levels, and its rate at kT = 3 eV is 15% above theirs."}, "in_ωB97M-V": {"dipole_moment_D": 2.79, "mean_polarisability_Å³": 7.69}, "atoms_in_ωB97X-D3(BJ)_Å": "In 0.000 0.000 0.000; H 0.412 -1.191 -1.141; H -0.087 1.697 -0.050; Cl -0.575 -0.888 2.080", "run_times": ["ωB97X-D3(BJ) relaxations of a neutral species, with its vibrations, and its single points in four functionals and with spin–orbit coupling, and its ions at that structure, its Hartree–Fock orbitals and its dipole in small fields, in PySCF (4 atoms): 118 s on 4 vCPUs (AMD EPYC).", "ωB97X-D3(BJ) single points of a neutral and its cation, with the neutral's Hartree–Fock orbitals and G0W0 levels, in PySCF (4 atoms): 16 s on 4 vCPUs (AMD EPYC)."]}